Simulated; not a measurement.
{"formula": "RbTaO3", "space_group": "C2/m", "property": "point defect", "of": {"defect": "C on O's site", "site": ["O", "4i", 0.1227, 0, 0.448]}, "method": {"name": "DD-RSH-CAM supercell at one k-point, with the atoms held where r²SCAN left them after a search in PBEsol, and corrected for its size", "program": "VASP 6.6.1, with our DFT code for the band gap and the permittivities, and pydefect 0.10.1 for the correction", "known_error": "Four deep acceptors' levels were 0.4 to 1.2 eV deeper than measured."}, "notes": ["The remaining notes are on the crystal's structure and ground state.", "In a wide-gap oxide of Ti, V, Nb, Ta, Mo or W, the gap in r²SCAN is typically 0 to 15% below the measured edge of absorption, by our tests."], "caution": "Some of these results are doubtful; see the notes after them.", "values": {"host_band_gap_eV": 7.0, "stable_charges": null, "transition_levels": [{"charges": "+4/+3", "above_valence_band_eV": 3.19, "below_conduction_band_eV": 3.81}, {"charges": "+3/+2", "above_valence_band_eV": 4.28, "below_conduction_band_eV": 2.71}, {"charges": "+2/+1", "above_valence_band_eV": 4.29, "below_conduction_band_eV": 2.7}, {"charges": "+1/-2", "above_valence_band_eV": null, "below_conduction_band_eV": null}]}, "structure": {"cell": {"a": 9.614, "b": 8.52, "c": 8.169, "beta": 95.06}, "sites": [["Rb", "4g", 0, 0.234, 0], ["Rb", "4i", 0.3382, 0, 0.2608], ["Ta", "4h", 0, 0.1894, 0.5], ["Ta", "4i", 0.2604, 0, 0.6959], ["O", "4i", 0.1227, 0, 0.448], ["O", "4i", 0.3315, 0, 0.909], ["O", "8j", 0.1135, 0.34, 0.3977], ["O", "8j", 0.1197, 0.1672, 0.7111]], "relaxed_in": "r²SCAN", "starting_structure": "a measured one from the Crystallography Open Database"}, "ground_state": {"method": "r²SCAN", "program": "our DFT code", "energy_above_hull_meV_per_atom": 0, "magnetic_order": "none"}, "notes_on_the_results": {"notes": ["Charges from +4 to −2 were calculated, in a supercell of 60 atoms whose images lie 9.6 Å apart. There, at one mean-value k-point, away from Γ, VASP relaxed 24 defect structures with PBEsol, and then, with r²SCAN, the best at each charge that the defect held. A relaxation stops, often at its first step in the second functional, once it is predicted to gain under 4 meV more in the first or 8 meV in the second, and that gain is counted. One that runs out of steps may have up to 50 meV left. The size correction (after Kumagai and Oba) uses a static permittivity of 8 to 22 by axis. Of three sites it is on the one that is lowest at a charge of −2, by 0.58 and 1.39 eV in PBEsol. Its other charges were started only there, and on another site its levels may differ. Of the four sites that O has, only three were calculated.", "VASP then ran DD-RSH-CAM on seven of the defect's structures and on the perfect cell, with the atoms held. Those are the states that were stable in r²SCAN or might become so, and the hybrid hasn't tested any other charge. The valence-band top is the perfect cell's highest level, moved by r²SCAN's step from its k-point to the true top, and the gap of 7.0 eV is DD-RSH-CAM's by our DFT code. These values leave out spin–orbit coupling, which narrows the ground state's gap by 0.03 eV. DD-RSH-CAM's share of exact exchange falls from 100% at short range to 29% at long range, which is the inverse of the crystal's electronic permittivity, and is half way between at 0.4 Å. Where a band edge is made of d levels whose shell isn't full, DD-RSH-CAM's gap can be far too wide: by 1 to 3 eV in the monoxides from MnO to NiO (Liu et al., 2020, J. Phys.: Condens. Matter 32, 015502). In our tests it is 0.7 eV too wide in TiO₂, whose shell is empty, and in LiCoO₂, whose cobalt has no moment, it is 6.5 eV where HSE06 gives 4.2.", "The study in r²SCAN has these doubts. The closed shell at a charge of 0 came out unstable beside a stable open one, from whose structure it wasn't started. So a lower form or spin of it may have been missed, and its energy and levels aren't settled. The hybrid ran only on its structures, so a level beside a charge of 0 isn't settled here either.", "As the Fermi level rises through the gap, the defect's charge seems to go from +4 to +3, then +2, then +1, then −2. (+4/+3) lies 3.19 eV above the valence-band top and 3.81 eV below the conduction-band bottom. (+3/+2) lies 4.28 eV above the valence-band top and 2.71 eV below the conduction-band bottom. (+2/+1) lies 4.29 eV above the valence-band top and 2.70 eV below the conduction-band bottom. (+1/−2) isn't settled, and came out 4.39 eV above the valence-band top and 2.61 eV below the conduction-band bottom. It takes more than one electron at once (negative U), and there the charge 0 lies 0.28 eV higher and −1 lies 0.37 eV higher.", "Counting from the valence-band top, the study from r²SCAN's energies, in HSE06's gap of 5.1 eV, has (+4/+3) at 1.86 eV; (+3/+2) at 2.84 eV; (+2/+1) at 2.86 eV; (+1/−2) at 3.05 eV. That puts (+4/+3) 3.27 eV, (+3/+2) 2.29 eV, (+2/+1) 2.27 eV and (+1/−2) 2.08 eV below HSE06's conduction-band bottom. Not all of that study's levels are settled.", "At a charge of −2, it has 3 Ta at 1.98 to 2.27 Å and 1 Rb at 2.76 Å, where O had 3 Ta at 2.06 to 2.32 Å and 1 Rb at 2.68 Å. At a charge of +1, with one unpaired electron and 51% of the atoms' spin on one C, it has 1 O at 1.46 Å and 2 Ta at 2.10 to 2.21 Å, where O had 3 Ta at 2.06 to 2.32 Å and 1 Rb at 2.68 Å (of which 1 Rb is now 2.93 Å away and 1 Ta is now 2.43 Å away), and lies 0.6 Å off the site. At a charge of +2, it has 2 O at 1.50 Å, where O had 3 Ta at 2.06 to 2.32 Å and 1 Rb at 2.68 Å (of which 1 Rb is now 3.04 Å away and 3 Ta are now 2.50 to 4.24 Å away), and lies 1.7 Å off the site. At a charge of +3, with one unpaired electron and 58% of the atoms' spin on one C, it has 2 O at 1.41 Å, where O had 3 Ta at 2.06 to 2.32 Å and 1 Rb at 2.68 Å (of which 1 Rb is now 3.15 Å away and 3 Ta are now 2.52 to 4.29 Å away), and lies 1.7 Å off the site. At a charge of +4, it has 2 O at 1.33 Å, where O had 3 Ta at 2.06 to 2.32 Å and 1 Rb at 2.68 Å (of which 1 Rb is now 3.29 Å away and 3 Ta are now 2.53 to 4.39 Å away), and lies 1.8 Å off the site.", "At a charge of +4, DD-RSH-CAM leaves a force of 1.5 eV/Å, net of any in the perfect cell, on an atom, so that state might gain up to some tenths of an eV by relaxing.", "No charge more positive than +4 was calculated, though it may reach one, so a level may be missing. Only the nearest neighbours are listed, so longer bonds may be left out.", "The charge +2 is stable by only 0.01 eV, which is within this method's error, so it may not be stable at all."]}, "run_times": {"this_property": ["Our DFT code, r²SCAN DFPT permittivity and Born charges with their ground state (20 atoms, 32 k-points, further k-points of its own for the field's response): 16 s on 16 vCPUs (AMD EPYC).", "Our DFT code, RPA@r²SCAN dielectric matrix at one q-point with its ground state (20 atoms, 2 k-points, 1,390 empty bands, 150 eV screening cutoff): 48 s on 16 vCPUs (Intel Xeon).", "Our DFT code, DD-RSH-CAM single point (20 atoms, 18 k-points): 58 s on 16 vCPUs (AMD EPYC).", "Our DFT code, DD-RSH-CAM's screened stand-in single point with band energies (20 atoms, 18 k-points, bands at 4 k-points): 56 s on 16 vCPUs (AMD EPYC).", "Our DFT code, r²SCAN single point (20 atoms, 32 k-points): 14 s on 4 vCPUs (Intel Xeon 6975P-C).", "Our DFT code, HSE06 single point with band energies (20 atoms, 18 k-points, bands at 4 k-points): 80 s on 16 vCPUs (AMD EPYC).", "Our DFT code, r²SCAN single point with band energies (20 atoms, 75 k-points, bands at 4 k-points): 17 s on 4 vCPUs (Intel Xeon Platinum 8488C).", "Our DFT code, r²SCAN DFPT Γ-point phonons, permittivity and Born charges with their ground state (20 atoms, 32 k-points, further k-points of its own for the field's response): 31 s on 16 vCPUs (AMD EPYC).", "pydefect, finite-size charge corrections, 32 runs: 2 to 4 s each on 4 vCPUs (AMD EPYC), summing to 75 s.", "Its runs, timed or not, include those on the perfect crystal, and the semilocal search for the defect's structures."]}}